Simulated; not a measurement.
{"formula": "CuGe2As3", "space_group": "Cc", "property": "relaxed structure and formation energy", "method": {"name": "r²SCAN", "program": "dft", "known_error": "On compounds other than oxides and halides in our tests, it missed measured formation enthalpies by 0.06 eV per atom and volumes by 1.6% on average. Its competing phases and elements may have used any of our builds. Put on one zero, their energies agreed within 0.13 meV per atom in nine of ten, but about one magnetic run in fifty ended in another state."}, "notes": ["A learned potential took the relaxation's first steps, and DFT finished it. No distortion of lower symmetry was looked for, except any that an order of spins or orbitals brings, so the crystal may be unstable against one.", "The hull is built from a list of measured and predicted phases of these elements, in the same method. Most of those were relaxed by a learned potential and then loosely by DFT, which in a few left the potential's cell as it was.", "In our tests the cohesive energies of 22 transition metals missed by 0.4 eV per atom on average, and a compound carries its elements' errors in proportion.", "The states at the Fermi level are averaged over about 0.1 eV.", "A label such as Ge1 counts that element's sites, in the structure's order.", "The formation energy is relative to fcc Cu, diamond Ge and black As (not its usual form).", "Our list of phases has no other structure of this formula, so none was compared."], "structure": {"cell": {"a": 6.841, "b": 11.891, "c": 6.861, "beta": 109.19}, "sites": [["Cu", "4a", 0, 0.0835, 0], ["Ge", "4a", 0.0003, 0.2486, 0.509], ["Ge", "4a", 0.0206, 0.4179, 0.0104], ["As", "4a", 0.3654, 0.0818, 0.128], ["As", "4a", 0.3848, 0.254, 0.6248], ["As", "4a", 0.3942, 0.4224, 0.1394]], "relaxed_in": "r²SCAN", "before_relaxation": {"source": "a calculated one from the Alexandria database", "space_group": "Cc", "cell": {"a": 6.943, "b": 12.069, "c": 6.964, "beta": 109.4}, "sites": [["Cu", "4a", 0, 0.0837, 0], ["Ge", "4a", 0.0025, 0.2484, 0.5112], ["Ge", "4a", 0.0215, 0.4182, 0.0121], ["As", "4a", 0.3655, 0.0821, 0.1288], ["As", "4a", 0.3874, 0.2544, 0.6265], ["As", "4a", 0.3966, 0.4234, 0.1408]]}}, "values": {"formation_energy_eV_per_atom": -0.064, "energy_above_hull_meV_per_atom": 0, "cohesive_energy_eV_per_atom": 3.44, "band_gap_eV": 0.0, "states_at_fermi_level_per_eV_per_atom": 0.03, "unenhanced_sommerfeld_coefficient_mJ_per_K2_per_mol_of_atoms": 0.07, "density_g_per_cm3": 5.46, "volume_Å3_per_atom": 21.96, "magnetic_order": "none", "dimensions_of_bonding": 3, "is_polar": true, "nearest_neighbours_Å": {"Cu–As": 2.34, "Ge–As": 2.41}, "neighbours": {"Cu": "4 As (1 at 2.34, 1 at 2.35 and 2 at 2.36 Å) [CuAs₄ tetrahedron, angles 106 to 113°]", "Ge1": "4 As (1 at 2.43, 1 at 2.47 and 2 at 2.49 Å) [GeAs₄ tetrahedron, angles 106 to 112°]", "Ge2": "4 As (1 at 2.41, 2 at 2.48 and 1 at 2.49 Å) [GeAs₄ tetrahedron, angles 105 to 115°]", "As1": "1 Cu at 2.36 Å and 3 Ge (1 at 2.47, 1 at 2.48 and 1 at 2.49 Å)", "As2": "1 Cu at 2.35 Å and 3 Ge (1 at 2.48 and 2 at 2.49 Å)", "As3": "2 Cu at 2.34 and 2.36 Å and 2 Ge at 2.41 and 2.43 Å"}, "shortest_distances_of_other_pairs_Å": {"Ge–Ge": 3.84, "Cu–Ge": 3.85, "Cu–Cu": 3.96}, "lowest_mixture_of_other_formulas": [{"formula": "GeAs2", "space_group": "Pbam", "share_of_atoms": 0.5, "formation_energy_eV_per_atom": -0.064, "structure_is_from": "the Materials Project"}, {"formula": "GeAs", "space_group": "C2/m", "share_of_atoms": 0.333, "formation_energy_eV_per_atom": -0.061, "structure_is_from": "the Materials Project"}, {"formula": "Cu", "share_of_atoms": 0.167}], "energy_above_that_mixture_meV_per_atom": -12}, "notes_on_the_results": {"notes": ["Through its 4 As, Cu shares corners with 2 Cu (Cu–As–Cu 115°) and 10 Ge. Through its 4 As, each Ge shares corners with 5 Cu and 7 Ge (Ge–As–Ge 105 to 110°).", "The relaxed crystal is itself among the listed phases, one from Alexandria.", "No moments survive from a start with parallel spins.", "It has no gap, as the valence and conduction bands overlap, by at least 0.24 eV."]}, "run_times": {"relaxation_and_ground_state": ["The learned potential PET-MAD, first guess at the structure, which DFT may not use (12 atoms): 7 s on 4 vCPUs (AMD EPYC).", "r²SCAN single point, 4 runs (12 atoms): from 56 s (5×5×5 k-mesh, light settings) to 1.7 min (5×5×5 k-mesh, spin-polarised, light settings) on 4 vCPUs, summing to 5.3 min.", "r²SCAN relaxation (12 atoms, 160 k-points, 5 steps): 46 s on 4 vCPUs (AMD EPYC 9R45).", "r²SCAN single point with band energies, 3 runs (12 atoms, 192 k-points): from 51 s (bands at 27 k-points) to 2.5 min (bands at 272 k-points) on 4 vCPUs (Intel Xeon), summing to 4.2 min.", "Together these used 42 vCPU-minutes."]}}